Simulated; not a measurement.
{"formula": "MgHfCuAu", "space_group": "F-43m", "property": "plasma frequency and Fermi velocity", "method": {"name": "r²SCAN", "program": "The DFT code and BoltzTraP2 26.3.1", "known_error": "In our tests on 28 metals, its plasma frequencies missed the measured ones by 13% in the median and were mostly too high, most of all in the magnets Fe and FeSn, at 1.7 and 2.6 times the measured."}, "notes": ["BoltzTraP2 interpolated the bands from 256 irreducible k-points. The sums over the Fermi surface are at 300 K, without spin–orbit coupling. The plasma frequency is Drude's, unscreened. All electrons are taken to have one mean free path λ, which isn't calculated. Correlations that make electrons heavier are left out."], "structure": {"cell": {"a": 6.49}, "sites": [["Mg", "4a", 0, 0, 0], ["Hf", "4b", 0.5, 0.5, 0.5], ["Cu", "4c", 0.25, 0.25, 0.25], ["Au", "4d", 0.75, 0.75, 0.75]], "relaxed_in": "r²SCAN", "starting_structure": "a calculated one from the Alexandria database"}, "values": {"plasma_frequency_eV": 4.91, "rms_fermi_velocity_1e5_m_per_s": 6.04, "resistivity_times_mean_free_path_1e-16_ohm_m2": 13.2}, "ground_state": {"method": "r²SCAN", "program": "dft", "energy_above_hull_meV_per_atom": 33, "magnetic_order": "none"}, "notes_on_the_results": {"notes": ["On their own k-mesh, these sums have 0.43 states per eV and atom at the Fermi level."]}, "run_times": {"this_property": ["r²SCAN single point with band energies, 5 runs (4 atoms, 9×9×9 k-mesh): from 10 s (bands at 47 k-points) to 20 s (bands at 320 k-points) on 4 vCPUs (AMD EPYC), summing to 72 s.", "BoltzTraP2, band interpolation and Boltzmann transport, 3 runs (4 atoms, 3 bands): from 10 s (104 irreducible k-points) to 12 s (47 irreducible k-points) on 4 vCPUs (AMD EPYC), summing to 33 s.", "Together these used 7.0 vCPU-minutes."]}}